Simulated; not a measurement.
{"formula": "V4GaAsN2", "space_group": "P-6m2", "property": "magnetic ordering temperature, exchange couplings and magnons", "method": {"name": "r²SCAN linear response, with a classical Monte Carlo", "program": "The DFT code and UppASD 6.0.2"}, "notes": ["The spins are turned slightly, with all the electrons free to relax, and the energy is mapped on E = −Σ J e·e over pairs of unit vectors, so a positive J favours parallel spins.", "The Curie–Weiss temperature is much rougher than an ordering temperature, and can have the wrong sign where couplings compete.", "A coupling's neighbours are the number of such pairs that an atom of its first site has, on average.", "An element's sites are numbered as they come in the structure.", "The remaining notes are on the crystal's structure and ground state.", "r²SCAN can give a metal moments that are too large, or that the real one lacks, and can choose the wrong order."], "caution": "Some of these results are doubtful; see the notes after them.", "values": {"curie_temperature_K": 149, "mean_field_temperature_K": 290, "curie_weiss_temperature_K": -464, "model_keeps_the_order": true, "magnon_bandwidth_meV": 320, "mean_spins_with_what_they_induce_μB": {"V1": 0.83, "V2": 1.04}, "chief_couplings": [{"pair": "V1–V2", "distance_Å": 2.7, "neighbours": 3, "spins": "opposed", "J_meV": -20.4}, {"pair": "V1–V2", "distance_Å": 4.05, "neighbours": 3, "spins": "opposed", "J_meV": -6.8}, {"pair": "V1–V1", "distance_Å": 3.01, "neighbours": 6, "spins": "parallel", "J_meV": -5.4}, {"pair": "V1–V1", "distance_Å": 3.73, "neighbours": 1, "spins": "parallel", "J_meV": 41.1}, {"pair": "V2–V2", "distance_Å": 3.01, "neighbours": 6, "spins": "parallel", "J_meV": -3.7}, {"pair": "V2–V2", "distance_Å": 4.17, "neighbours": 1, "spins": "parallel", "J_meV": 7.4}, {"pair": "V2–V2", "distance_Å": 5.14, "neighbours": 6, "spins": "parallel", "J_meV": -3.0}]}, "structure": {"cell": {"a": 3.015, "c": 12.026}, "sites": [["V", "2g", 0, 0, 0.3448], ["V", "2h", "1/3", "2/3", 0.1733], ["Ga", "1a", 0, 0, 0], ["As", "1d", "1/3", "2/3", 0.5], ["N", "2i", "2/3", "1/3", 0.2576]], "relaxed_in": "r²SCAN", "starting_structure": "a calculated one from the Open Quantum Materials Database"}, "ground_state": {"method": "r²SCAN", "program": "dft", "energy_above_hull_meV_per_atom": 95, "magnetic_order": "ferrimagnetic", "kind_of_order_is_decided_in_this_method": false}, "notes_on_the_results": {"notes": ["In this calculation it is a metal.", "All of one atom's couplings add up to: V1 +80.5, V2 +69.1 meV. In such a sum each counts as positive where it favours this order. The model fades them out between 12 and 24 Å, and each sum is of the faded ones, though the chief couplings are given whole. Couplings that aren't listed change these sums markedly. In the model, parallel spins lie 98 meV per spin above this order, with the structure held.", "In the model this order is stable against every small turn, so no spiral, canting or other order lies lower.", "Moments this small change their size as they turn, which the model leaves out, so the temperatures may be wrong by a factor of two or more. Couplings that oppose this order cancel 55% of those that favour it. The Monte Carlo's figure is sensitive to errors in that share. In a ferrimagnet the Curie–Weiss temperature describes only the susceptibility far above the transition, and says little about the transition itself.", "The magnons are from linear spin-wave theory without anisotropy, and the stiffness D of ħω = Dq² is 3110 meV Å², the geometric mean of three principal values that run from 2100 to 7100. That is an exchange stiffness A of 5.5 pJ/m. But the long waves depend too much on distant couplings for that to be given as a value. The higher magnons would be broadened by the electrons' spin flips. The model holds these small moments at a fixed size, so its magnons may be far off.", "The response is on a k-mesh of 1,024 points, with a smearing of 0.1 eV.", "A metal's distant couplings converge slowly. In our test on 142 metals of up to 16 atoms, by the force theorem, a k-mesh 1.5 times as fine, with the couplings faded out by 36 Å, changed the mean-field temperature by a median 1%. It changed those stiffnesses and magnon speeds that we would give as values by a median 3%, and one in ten by over 14%, and it reversed the order's stability against small turns in 9 of the metals.", "The remaining notes are on the crystal's structure and ground state.", "The magnetic order is undecided, since the lowest states are too close to rank with confidence."]}, "run_times": {"this_property": ["r²SCAN single point (8 atoms, 243 k-points, spin-polarised, light settings): 5 s on 4 vCPUs (AMD EPYC).", "r²SCAN single point with exchange couplings (8 atoms, 1,024 k-points, spin-polarised): 30 min on 8 vCPUs (Intel Xeon).", "UppASD, classical Heisenberg Monte Carlo temperature scan with the model's ground state and spin waves (4 spins and 4,836 couplings per cell, supercells of some thousands of spins): 9.8 min on 4 vCPUs (AMD EPYC).", "Together these used 4.7 vCPU-hours."]}}